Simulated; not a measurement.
{"formula": "C16H12CoN2O6", "space_group": "P2_1/c", "property": "core-level binding energy in X-ray photoemission", "of": {"line": "O 1s"}, "method": {"name": "HSE06 without the valence electrons' spin–orbit coupling, with a core electron taken out of one atom in a supercell of 148 atoms, and the valence electrons relaxed (ΔSCF)", "program": "dft", "known_error": "In our tests without moments, this calculation in HSE06 missed 25 measured lines of B to Ti by 0.45 eV on average, mostly on the low side."}, "notes": ["The spins were started in the crystal's ferromagnetic order.", "Counted from the valence band's top, an energy tells as much of that top as of the atom's charge, and a spectrum that is counted from the Fermi level would lie higher.", "The sites of O are numbered as the structure lists them, and a value without a site is the mean over its atoms.", "The energies are the calculation's own, with no measured line to set their scale. In the supercell, the DFT code's search for a lower state of the electrons was off. Satellites, vibrations and surfaces are left out.", "The remaining notes are on the crystal's structure and ground state.", "Without a U, the gap in r²SCAN+rVV10 of a compound with moments on an open d shell can be several times too narrow.", "r²SCAN+rVV10 can choose the wrong magnetic order, or give one to a crystal that really has none."], "caution": "The crystal's structure or ground state is in some doubt; see the notes after the results.", "values": {"binding_energy_from_the_valence_band_top_eV": 529.48, "binding_energy_from_the_valence_band_top_by_site_eV": {"O1": 530.44, "O2": 529.02, "O3": 528.98}, "counted_from": "the valence band's top"}, "structure": {"cell": {"a": 15.193, "b": 6.618, "c": 7.222, "beta": 95.13}, "sites": [["N", "4e", 0.4655, 0.2153, 0.7874], ["H", "4e", 0.0293, 0.1425, 0.3968], ["H", "4e", 0.0706, 0.1297, 0.6039], ["H", "4e", 0.2063, 0.0893, 0.9001], ["H", "4e", 0.2235, 0.0544, 0.3687], ["H", "4e", 0.36, 0.1031, 0.0562], ["H", "4e", 0.376, 0.043, 0.5314], ["Co", "2a", 0, 0, 0], ["C", "4e", 0.1175, 0.7437, 0.2723], ["C", "4e", 0.207, 0.7334, 0.3732], ["C", "4e", 0.2446, 0.5474, 0.4266], ["C", "4e", 0.2541, 0.588, 0.9111], ["C", "4e", 0.3293, 0.539, 0.5137], ["C", "4e", 0.3385, 0.5937, 0.0003], ["C", "4e", 0.3763, 0.7191, 0.5498], ["C", "4e", 0.4636, 0.7144, 0.6394], ["O", "4e", 0.0617, 0.2198, 0.4967], ["O", "4e", 0.0677, 0.5867, 0.2667], ["O", "4e", 0.0949, 0.5922, 0.6955]], "relaxed_in": "r²SCAN+rVV10", "starting_structure": "a measured one from the Crystallography Open Database"}, "ground_state": {"method": "r²SCAN+rVV10", "program": "dft", "energy_above_hull_meV_per_atom": 214, "magnetic_order": "ferromagnetic", "kind_of_order_is_decided_in_this_method": false}, "notes_on_the_results": {"notes": ["The same calculation in plain r²SCAN gives a mean of 531.62 eV. Part of that difference is the core's own, and alike in all of the element's crystals.", "The hole leaves the supercell charged. The DFT code adds 0.58 eV for its periodic images, with the electrons' permittivity of 2.4 to 4.0 that it gives in PBEsol+U.", "The remaining notes are on the crystal's structure and ground state.", "The magnetic order is undecided, since the lowest states are too close to rank with confidence."]}, "run_times": {"this_property": ["HSE06 single point (74 atoms, 18 k-points, spin-polarised): 3.8 min on 16 vCPUs (Intel Xeon).", "PBEsol+U DFPT permittivity and Born charges with their ground state (74 atoms, 24 k-points, further k-points of its own for the field's response, spin-polarised): 9.4 min on 16 vCPUs (Intel Xeon).", "pydefect, image-charge correction: 2 s on 4 vCPUs (AMD EPYC).", "HSE06 ΔSCF core-level binding energy from a ground state and a core-hole run, 3 runs (148 atoms, 9 k-points, spin-polarised): 2.7 to 3.8 h each on 32 vCPUs (Intel Xeon), summing to 9.6 h.", "r²SCAN+rVV10 single point (74 atoms, 18 k-points, spin-polarised): 37 s on 16 vCPUs (Intel Xeon).", "r²SCAN single point (74 atoms, 18 k-points, spin-polarised): 40 s on 16 vCPUs (Intel Xeon).", "r²SCAN ΔSCF core-level binding energy from a ground state and a core-hole run, 3 runs (148 atoms, 9 k-points, spin-polarised): 9.6 to 15 min each on 16 vCPUs (Intel Xeon), summing to 38 min.", "Together these used 323 vCPU-hours."]}}